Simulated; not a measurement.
{"material": "amorphous Sb₃₀Si₁₀Se₆₀", "family": "selector and phase-change alloys", "design": {"base": "Se", "second": "Si", "second_percent": 10, "third": "Sb", "third_percent": 30, "fourth": null, "fourth_percent": 0}, "nominal_atomic_percent": {"Sb": 30.0, "Se": 60.0, "Si": 10.0}, "method": "One cell of this glass, which learned potentials quenched from the melt and DFT then relaxed. One cell's values scatter about the glass's. The melts were cooled under a load, which was chosen to bring six trial glasses near their measured densities. So fast a quench leaves more disorder than a real glass has, and the composition may really crystallise or unmix. VASP then calculated the cells in r²SCAN+rVV10 at one k-point, without spin. A cell counts as relaxed if no force is over 0.15 eV/Å. A learned potential proposes how the ions follow a strain or a field, and directions in which it slides are pinned. That can leave one cell's modulus a fifth too high. The moduli are Voigt's averages, an upper bound. Neighbours are counted within 0.4 Å of the sum of their covalent radii but not across four-membered rings, and their means are over the atoms. The mean bond length averages each kind of bond's median. The formation energy is from the elements' crystals and molecules, whose runs had their own cutoff and k-meshes, with no correction. The electrons' responses are plain r²SCAN's. The spectrum is of independent electrons on a finer mesh, with the empty bands raised by HSE06's shift. Tauc's line is fitted where α is 100,000 to 400,000 per cm. The index is at 1550 nm, from that spectrum alone. The index leaves out the defects' absorption, below the Tauc gap or under 0.25 eV in r²SCAN. A nearly gapless cell's index can be a fifth from the others'.", "check_against_measurements": {"summary": "Against measurements on chalcogenide films and glasses, this method's mean error, and its root-mean-square error in a change, were: density 3% low and 4% (32 cases, and 1 with no value); Young's modulus 14% low and 20% (32 cases); index 7% high and 11% (18 cases); dielectric constant κ 4% high and 24% (8 cases, and 2 with no value); Tauc gap 22% low and 29% (27 cases). Over amorphous materials of all sorts, they were 1% high and 2% for 50 bond lengths, and 1% high and 13% for 53 coordination numbers. Between like materials the Tauc gap did no better than predicting no change. There were too few cases to judge dielectric constant κ. No formation energy or thermal conductivity was compared.", "properties": {"density": {"bar": "met", "least_change_taken_as_resolved": "10%"}, "Young's modulus": {"bar": "missed, with an error in a change of 20%, against a bar of 13% and 44% for predicting no change", "least_change_taken_as_resolved": "22%"}, "refractive index": {"bar": "missed, with an error in a change of 11%, against a bar of 3.5% and 22% for predicting no change", "least_change_taken_as_resolved": "13%"}, "mean bond length": {"bar": "missed, with an error in a change of 2.7% among films, against a bar of 2% and 22% for predicting no change", "least_change_taken_as_resolved": "4%"}, "mean coordination number": {"bar": "missed, with an error in a change of 13% (15% among films), against a bar of 10% and 69% for predicting no change", "least_change_taken_as_resolved": "17%"}}, "failed": {"Tauc gap, between like materials": "an error in a change of 29%, against a bar of 9% and 24% for predicting no change"}}, "atoms_in_the_cell": {"Sb": 30, "Se": 60, "Si": 10}, "density_g_per_cm3": 4.63, "youngs_modulus_gpa": 18.269, "mean_coordination": 2.56, "mean_bond_length_angstrom": 2.533, "formation_energy_ev_per_atom": -0.241, "refractive_index": 2.894, "tauc_gap_ev": 1.48, "bulk_modulus_gpa": 14.018, "shear_modulus_gpa": 7.121, "hse06_gap_between_levels_at_gamma_ev": 0.802, "failures": ["It gave no response to a field. Its ε∞ was very uneven or far too large, as a level in the gap can make it, and is left out."], "structure_from_the_learned_potential": {"cubic_cell_side_angstrom": 14.563, "positions_angstrom": {"Sb": [[6.334, 6.801, 4.528], [4.027, 0.276, 14.196], [3.942, 11.041, 14.225], [10.831, 13.62, 4.037], [7.495, 12.122, 1.978], [11.531, 13.4, 11.687], [7.757, 11.041, 5.636], [7.98, 7.552, 1.052], [5.937, 0.01, 7.629], [10.748, 9.995, 14.486], [14.471, 6.003, 3.16], [3.709, 3.127, 5.797], [7.866, 1.282, 0.006], [10.002, 4.699, 4.122], [1.881, 11.964, 8.384], [10.654, 13.277, 8.513], [9.116, 1.53, 11.895], [5.347, 2.314, 10.561], [8.376, 10.222, 9.203], [7.667, 6.961, 10.387], [3.842, 11.963, 2.383], [3.202, 4.225, 0.692], [4.59, 6.363, 7.956], [1.478, 0.331, 6.291], [13.296, 11.175, 11.248], [8.496, 0.666, 4.681], [0.725, 14.047, 2.164], [10.666, 6.561, 12.859], [1.663, 8.43, 9.92], [12.484, 2.424, 7.235]], "Se": [[8.53, 0.54, 7.256], [12.021, 5.687, 9.827], [1.472, 2.815, 7.098], [1.275, 5.933, 9.142], [8.153, 9.989, 14.554], [8.083, 6.23, 12.871], [1.575, 12.141, 13.747], [13.267, 12.467, 1.563], [10.74, 0.711, 1.771], [12.207, 11.112, 8.935], [10.207, 11.746, 6.381], [2.74, 0.576, 11.935], [5.612, 12.916, 13.48], [10.892, 2.438, 5.039], [12.667, 8.246, 7.52], [6.863, 7.291, 7.028], [3.694, 8.759, 8.36], [12.23, 8.245, 4.068], [2.816, 4.378, 12.566], [6.7, 9.273, 10.906], [14.227, 6.563, 12.504], [0.167, 13.294, 10.439], [8.49, 7.912, 3.685], [6.459, 11.425, 7.83], [9.804, 11.422, 2.962], [2.987, 8.167, 12.14], [10.84, 9.111, 12.046], [5.374, 5.546, 1.56], [1.835, 10.361, 2.642], [10.693, 2.296, 9.148], [14.154, 3.084, 10.762], [10.574, 7.132, 0.903], [7.699, 3.366, 10.722], [3.551, 0.775, 4.768], [5.562, 2.68, 7.612], [3.362, 11.48, 10.545], [3.212, 11.658, 5.871], [10.899, 3.332, 12.65], [12.817, 14.503, 7.016], [6.733, 13.175, 4.455], [8.527, 3.606, 1.031], [7.318, 4.259, 4.498], [13.037, 0.283, 13.3], [14.015, 1.092, 3.806], [10.116, 5.923, 6.43], [13.71, 5.196, 5.533], [0.874, 1.605, 0.582], [5.405, 1.915, 2.452], [5.811, 10.223, 2.668], [10.21, 12.697, 13.878], [5.378, 5.744, 10.338], [5.605, 2.201, 13.412], [1.722, 4.04, 3.346], [6.259, 14.481, 10.208], [8.899, 12.311, 10.527], [14.042, 11.315, 5.472], [13.053, 4.26, 1.767], [2.85, 14.343, 8.444], [1.244, 8.296, 5.528], [2.102, 6.632, 0.702]], "Si": [[13.672, 9.097, 5.669], [0.077, 2.75, 2.383], [14.184, 5.363, 10.569], [2.06, 12.985, 11.693], [1.913, 6.383, 13.01], [11.902, 3.514, 10.611], [6.592, 3.732, 2.244], [12.118, 6.771, 5.866], [1.582, 10.497, 4.903], [11.898, 13.905, 0.435]]}}, "structure_relaxed_by_dft": {"cubic_cell_side_angstrom": 14.597, "positions_angstrom": {"Sb": [[6.329, 6.9, 4.64], [4.056, 0.085, 14.249], [3.9, 10.841, 14.319], [10.795, 13.426, 4.261], [7.525, 11.952, 1.648], [11.658, 13.443, 11.568], [7.583, 11.15, 5.518], [8.246, 7.037, 1.304], [5.848, 0.096, 7.567], [10.719, 10.19, 0.016], [14.35, 6.079, 3.074], [3.646, 3.1, 5.705], [8.494, 1.138, 0.39], [9.937, 4.885, 4.192], [1.974, 11.922, 8.397], [10.588, 13.47, 8.508], [9.122, 1.52, 12.115], [5.328, 2.213, 10.846], [8.343, 10.334, 9.223], [7.803, 7.102, 10.506], [3.863, 11.928, 2.412], [3.319, 4.279, 0.738], [4.691, 6.415, 8.027], [1.419, 0.264, 6.217], [13.187, 11.044, 11.156], [8.483, 0.63, 4.572], [0.65, 14.143, 2.201], [10.855, 6.699, 13.024], [1.645, 8.334, 9.92], [12.31, 2.509, 7.141]], "Se": [[8.434, 0.696, 7.157], [12.083, 5.687, 9.934], [1.354, 2.739, 6.965], [1.366, 5.814, 9.184], [8.179, 10.047, 14.523], [8.304, 6.203, 12.921], [1.54, 11.967, 13.77], [13.23, 12.635, 1.484], [10.964, 1.056, 1.523], [12.113, 11.211, 8.823], [10.113, 11.861, 6.337], [2.674, 0.431, 12.049], [5.52, 12.667, 13.435], [10.797, 2.489, 4.953], [12.851, 8.21, 7.689], [6.866, 7.495, 7.099], [3.682, 8.77, 8.41], [12.138, 8.381, 4.299], [3.007, 4.386, 12.666], [6.674, 9.37, 10.929], [14.369, 6.438, 12.544], [0.221, 13.088, 10.374], [8.521, 7.93, 3.836], [6.451, 11.542, 7.827], [9.758, 11.381, 2.918], [3.054, 8.141, 12.101], [10.787, 9.202, 12.133], [5.462, 5.644, 1.587], [1.783, 10.408, 2.619], [10.572, 2.371, 9.148], [14.169, 2.998, 10.663], [10.823, 7.421, 1.02], [7.629, 3.374, 11.06], [3.494, 0.736, 4.692], [5.403, 2.723, 7.6], [3.471, 11.484, 10.548], [3.307, 11.611, 5.79], [11.005, 3.254, 12.687], [12.719, 0.011, 6.945], [6.644, 13.279, 4.398], [8.664, 3.817, 1.157], [7.343, 4.333, 4.587], [13.305, 0.187, 13.112], [13.907, 1.177, 3.761], [10.15, 5.904, 6.642], [13.622, 5.221, 5.455], [0.803, 1.611, 0.57], [5.483, 2.026, 2.48], [5.778, 10.159, 2.68], [10.225, 13.008, 13.748], [5.563, 5.787, 10.376], [5.675, 1.936, 13.512], [1.573, 4.151, 3.298], [6.253, 14.496, 10.14], [8.894, 12.419, 10.541], [14.159, 11.331, 5.604], [12.99, 4.311, 1.664], [2.784, 14.36, 8.404], [1.25, 8.267, 5.479], [2.179, 6.685, 0.704]], "Si": [[13.742, 9.11, 5.794], [14.567, 2.816, 2.32], [14.266, 5.279, 10.581], [2.065, 12.857, 11.74], [2.025, 6.374, 13.057], [11.904, 3.469, 10.61], [6.695, 3.84, 2.298], [12.105, 6.815, 6.022], [1.617, 10.479, 4.893], [11.98, 14.101, 0.228]]}}, "run_times": ["melt and quench on a learned NEP in LAMMPS, and an anneal on PET-MAD-S 1.6, 6 runs (100 atoms): 1,024 to 1,737 s each on 4 vCPUs (AMD EPYC).", "r²SCAN+rVV10 relaxation in VASP, 6 runs (100 atoms): 1,079 to 2,286 s each on 16 vCPUs (AMD EPYC, Intel Xeon).", "r²SCAN response to a field in VASP, 4 runs (100 atoms): 1,069 to 3,049 s each on 16 vCPUs (AMD EPYC, Intel Xeon).", "r²SCAN+rVV10 force constants in VASP, with no result: 327 s on 16 vCPUs (AMD EPYC).", "r²SCAN+rVV10 elastic constants in VASP, 6 runs (100 atoms): 741 to 1,236 s each on 16 vCPUs (AMD EPYC, Intel Xeon).", "HSE06 levels in VASP, 4 runs (100 atoms): 178 to 318 s each on 16 vCPUs (AMD EPYC, Intel Xeon).", "r²SCAN optical spectrum in VASP, 4 runs (100 atoms): 430 to 716 s each on 16 vCPUs (AMD EPYC).", "r²SCAN+rVV10 force constants in VASP, 3 runs (100 atoms): 452 to 773 s each on 16 vCPUs (AMD EPYC, Intel Xeon)."]}